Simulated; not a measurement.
{"material": "amorphous SiO₂/largely crystalline HfO₂ with an oxide layer of Pm, at 3.6×10¹⁴ cations/cm²", "family": "thinner and thicker dipole layers between amorphous silica and largely crystalline hafnia", "design": {"dopant": "Pm", "codopant": null, "share": 50, "cations": 4}, "added_cations_1e14_per_cm2": {"Pm": 3.63}, "method": "Learned potentials made this structure. NEP89 quenched the two films, and PET-MAD relaxed them, and then, with every mass set to 25 u, melted the middle of the stack at 5000 K, held it at 3200 K for 4.5 ps, cooled it to 1400 K in 9 ps and then to 100 K, and relaxed it. r²SCAN in our DFT code at 500 eV (PAW, Γ point, dipole correction) then relaxed it for up to 12 steps, towards 0.12 eV/Å. Atoms tagged 0 stayed where the potentials put them, and those tagged 2 moved as one body. The undoped stacks' and crystalline oxides' values were calculated beforehand in our DFT code, with the same PAW files. A threshold shift is the vacuum step of a blank, which is the same stack with a layer of HfO₂, less this stack's. The learned potential is poor for open 4f shells, so it melted La in place of Pm, and only the DFT relaxation tells the two apart. There Pm is trivalent, with its 4f electrons held in the core, so their levels are left out of the gap. The blank's layer has as many cations as this one. What HSE06 adds to the blank is taken from a blank with eight. No cell was tested for whether bonds still join the silica to the hafnia.", "check_against_measurements": "At this dose the method failed its check. With La, Al and Y, mean shifts from the blank were 0.165 V off, where predicting no shift gives 0.166, though the three came out in the measured order. From the stack with no layer, which wasn't the check's zero, they were 0.05 V off. The measured values were interpolated or scaled from other doses, and the other elements and quantities are unchecked at this one. No measured shift was compared for Pm.", "limits": "There is no silicon channel, gate metal or fixed charge, and the layer was put at the interface by hand. The potentials have no explicit long-range electrostatics. PET-MAD's energies favour large dipoles more than r²SCAN's do, so it probably exaggerates differences between layers. The slab's free faces can set its gap. The melt's height is fixed by an assumed volume for each oxide, which the added thickness mostly repeats.", "note": "This is one small glass. Its step scatters from glass to glass by 0.6 to 1.2 V, depending on the layer, so only the mean of many is a prediction. A state's shares are as our DFT code divides it among the atoms, and another division would give other shares.", "caution": "Some of these results are doubtful; see the notes after them.", "zero_of_the_shifts": "The blank only adds HfO₂ to HfO₂, which should shift nothing, yet its vacuum step lies 0.21 ± 0.05 V from that of the stack with no layer, for an unknown cause. So the zero of these shifts is unsure by about that much, and those from the blank were mostly more negative than the measured ones.", "threshold_shift_of_all_cells_V": {"mean": -0.421, "standard_error": 0.082, "cells": 128, "mean_from_the_stack_with_no_layer": -0.207}, "r2SCAN": {"vacuum_step_hafnia_less_silica_eV": -1.195, "slab_gap_eV": 4.287, "highest_filled_state_shares": {"O": 0.95, "Si": 0.02, "Hf": 0.01, "Pm": 0.01}, "lowest_empty_state_shares": {"O": 0.4, "Si": 0.0, "Hf": 0.59, "Pm": 0.01}, "threshold_shift_V": 0.278, "largest_force_left_eV_per_angstrom": 0.097, "dopants": {"Pm": {"effective_coordination_number": 5.18, "oxygen_bond_angstrom": 2.345, "share_of_its_oxygens_on_Si": 0.56, "share_of_its_oxygens_on_Hf": 0.5}}, "Si_O_Si_bridges": 45, "oxygens_on_one_Si": 6, "O_O_bonds": 0}, "structure_from_the_learned_potentials": {"cell_angstrom": [10.5, 10.5, 28.0], "elements": "O Si O O O O O O Si Si O O O Si O O O Si O O Si O O O Si Si O Si Si Si Si O O O O O O Si Si O Si O Si O O O O O Si Si O O O Si O O O Si O O Si O Si O O Si Si O O O O O Hf O O O Hf O O O O O O O O O Hf O Hf O O O O O O O Hf O O O O O Hf O Hf O O O Hf O Hf Hf Hf O O O Hf O Hf Hf O O O Hf Hf O Hf O Hf O O Hf O O O Hf O Hf Hf Hf O Hf O O Pm O Pm Pm O O O Pm O O", "tags": "1100001100011111010100011011000110001000100101011100010010010101011010002121112222112222121221221112211112122222121211112112212221221111121221111111111111", "positions_angstrom": [[0.335, 9.819, 12.508], [0.658, 1.31, 9.347], [7.84, 9.416, 5.753], [8.157, 5.403, 7.543], [1.144, 0.239, 6.0], [3.814, 4.537, 5.74], [6.836, 8.668, 10.297], [6.995, 0.817, 9.682], [5.002, 1.686, 6.276], [2.759, 5.348, 6.703], [5.724, 2.92, 5.53], [4.507, 1.359, 12.303], [4.717, 10.163, 10.156], [4.465, 10.3, 11.734], [6.213, 6.816, 12.169], [3.597, 6.448, 12.381], [7.448, 3.324, 9.051], [10.102, 3.775, 11.179], [1.737, 1.59, 8.122], [2.984, 9.801, 12.189], [8.158, 5.497, 5.915], [0.932, 2.723, 5.802], [3.029, 6.828, 6.122], [9.335, 4.742, 10.028], [9.923, 8.498, 11.952], [9.995, 9.21, 8.806], [8.317, 8.522, 12.419], [1.587, 0.253, 12.0], [6.322, 9.556, 6.319], [4.019, 7.942, 6.737], [8.679, 4.283, 8.593], [5.122, 5.667, 10.146], [4.875, 4.232, 12.358], [1.177, 5.092, 6.602], [6.14, 9.698, 7.937], [0.122, 8.522, 5.757], [8.992, 3.337, 12.33], [4.744, 5.787, 8.599], [5.435, 4.437, 5.984], [9.903, 0.354, 8.855], [4.924, 5.837, 11.767], [5.652, 0.36, 5.659], [0.051, 3.935, 6.38], [6.655, 2.41, 12.931], [9.838, 3.474, 7.775], [5.402, 2.734, 10.36], [8.956, 8.503, 7.793], [1.57, 0.476, 10.414], [8.224, 2.402, 13.437], [6.322, 2.203, 9.14], [4.578, 7.365, 8.174], [5.369, 8.294, 5.905], [9.338, 4.465, 5.426], [6.8, 8.312, 11.89], [8.583, 6.984, 5.515], [2.973, 9.179, 6.647], [0.035, 2.501, 10.222], [1.333, 9.26, 6.604], [5.412, 1.902, 7.821], [1.634, 1.496, 12.99], [9.041, 8.372, 6.171], [5.661, 9.426, 12.513], [1.845, 1.586, 6.502], [0.244, 7.341, 12.658], [5.596, 4.886, 7.546], [5.421, 2.728, 11.962], [6.2, 9.915, 9.497], [3.397, 1.702, 6.093], [9.901, 8.61, 10.311], [3.217, 5.222, 8.286], [0.969, 8.95, 8.16], [6.674, 5.241, 5.286], [6.443, 7.792, 22.288], [9.259, 4.397, 17.125], [10.399, 6.054, 22.662], [1.253, 5.866, 18.358], [7.971, 9.54, 17.482], [6.816, 7.82, 17.055], [2.341, 9.55, 22.709], [5.146, 9.541, 22.658], [2.659, 4.294, 20.885], [10.44, 4.305, 20.698], [4.031, 9.508, 18.998], [1.294, 2.675, 18.408], [2.342, 6.044, 22.703], [7.915, 0.795, 20.897], [6.441, 0.793, 22.285], [7.587, 9.546, 22.715], [0.062, 4.235, 18.637], [10.446, 0.797, 20.701], [3.138, 9.585, 15.152], [10.391, 2.557, 22.652], [2.665, 0.795, 20.894], [1.532, 7.877, 16.861], [5.196, 7.787, 20.7], [7.918, 7.8, 20.904], [2.773, 9.492, 17.236], [6.73, 4.449, 16.984], [6.565, 2.53, 18.557], [5.189, 4.291, 20.692], [2.335, 2.549, 22.704], [3.862, 2.402, 15.059], [5.425, 0.83, 18.595], [9.283, 9.6, 19.038], [2.792, 2.454, 16.848], [10.448, 7.811, 20.709], [1.318, 2.977, 15.536], [7.912, 4.301, 20.892], [3.78, 6.044, 21.175], [7.582, 2.546, 22.703], [9.03, 6.05, 21.188], [1.192, 4.298, 22.281], [2.837, 6.184, 17.09], [5.195, 0.788, 20.697], [3.721, 4.293, 17.162], [5.144, 6.037, 22.654], [5.39, 7.797, 18.605], [4.065, 0.748, 17.09], [0.204, 7.792, 18.493], [7.937, 6.093, 17.52], [5.14, 2.545, 22.651], [4.092, 7.779, 17.041], [4.034, 6.079, 18.998], [1.197, 7.8, 22.292], [1.192, 0.798, 22.286], [6.545, 6.049, 18.926], [3.781, 9.545, 21.18], [7.587, 6.042, 22.713], [9.025, 2.55, 21.178], [6.719, 0.605, 16.778], [10.397, 9.558, 22.672], [3.776, 2.545, 21.174], [4.082, 2.511, 19.024], [0.876, 4.32, 11.964], [6.574, 9.582, 18.902], [8.0, 2.728, 17.077], [9.262, 7.846, 17.107], [6.437, 4.294, 22.28], [0.194, 0.812, 18.528], [9.034, 9.55, 21.192], [2.666, 7.797, 20.897], [5.284, 4.272, 18.54], [1.281, 9.536, 18.768], [9.262, 2.519, 18.974], [2.231, 7.716, 13.809], [2.516, 5.848, 15.134], [0.162, 1.041, 14.861], [2.38, 3.904, 13.645], [9.286, 6.097, 19.079], [1.509, 0.647, 16.878], [8.248, 2.843, 15.026], [4.995, 0.55, 14.925], [9.303, 0.772, 16.99], [8.83, 0.931, 13.5]]}, "structure_after_r2SCAN": {"cell_angstrom": [10.5, 10.5, 28.0], "elements": "O Si O O O O O O Si Si O O O Si O O O Si O O Si O O O Si Si O Si Si Si Si O O O O O O Si Si O Si O Si O O O O O Si Si O O O Si O O O Si O O Si O Si O O Si Si O O O O O Hf O O O Hf O O O O O O O O O Hf O Hf O O O O O O O Hf O O O O O Hf O Hf O O O Hf O Hf Hf Hf O O O Hf O Hf Hf O O O Hf Hf O Hf O Hf O O Hf O O O Hf O Hf Hf Hf O Hf O O Pm O Pm Pm O O O Pm O O", "tags": "1100001100011111010100011011000110001000100101011100010010010101011010002121112222112222121221221112211112122222121211112112212221221111121221111111111111", "positions_angstrom": [[0.335, 9.743, 12.523], [0.633, 1.331, 9.323], [7.84, 9.416, 5.753], [8.157, 5.403, 7.543], [1.144, 0.239, 6.0], [3.814, 4.537, 5.74], [6.781, 8.658, 10.287], [6.935, 0.831, 9.73], [5.002, 1.686, 6.276], [2.759, 5.348, 6.703], [5.724, 2.92, 5.53], [4.391, 1.35, 12.137], [4.645, 10.128, 10.038], [4.371, 10.283, 11.6], [6.118, 6.839, 12.192], [3.478, 6.493, 12.175], [7.448, 3.324, 9.051], [10.053, 3.831, 11.072], [1.737, 1.59, 8.122], [2.913, 9.753, 12.053], [8.158, 5.497, 5.915], [0.932, 2.723, 5.802], [3.029, 6.828, 6.122], [9.366, 4.846, 9.945], [9.827, 8.492, 11.941], [9.995, 9.21, 8.806], [8.226, 8.538, 12.433], [1.528, 0.221, 11.955], [6.322, 9.556, 6.319], [4.019, 7.942, 6.737], [8.679, 4.283, 8.593], [5.164, 5.665, 10.126], [4.76, 4.248, 12.304], [1.177, 5.092, 6.602], [6.14, 9.698, 7.937], [0.122, 8.522, 5.757], [8.785, 3.44, 12.043], [4.744, 5.787, 8.599], [5.435, 4.437, 5.984], [9.903, 0.354, 8.855], [4.849, 5.866, 11.717], [5.652, 0.36, 5.659], [0.051, 3.935, 6.38], [6.525, 2.364, 12.816], [9.838, 3.474, 7.775], [5.322, 2.799, 10.275], [8.956, 8.503, 7.793], [1.507, 0.463, 10.378], [8.152, 2.363, 13.077], [6.306, 2.218, 9.133], [4.578, 7.365, 8.174], [5.369, 8.294, 5.905], [9.338, 4.465, 5.426], [6.721, 8.324, 11.879], [8.583, 6.984, 5.515], [2.973, 9.179, 6.647], [0.012, 2.546, 10.151], [1.333, 9.26, 6.604], [5.412, 1.902, 7.821], [1.578, 1.506, 12.879], [9.041, 8.372, 6.171], [5.574, 9.475, 12.442], [1.845, 1.586, 6.502], [0.093, 7.277, 12.593], [5.596, 4.886, 7.546], [5.292, 2.745, 11.869], [6.175, 9.917, 9.487], [3.397, 1.702, 6.093], [9.835, 8.631, 10.308], [3.217, 5.222, 8.286], [0.969, 8.95, 8.16], [6.674, 5.241, 5.286], [6.284, 7.777, 21.768], [9.122, 4.386, 16.64], [10.24, 6.038, 22.142], [1.101, 5.861, 17.895], [7.838, 9.511, 16.948], [6.674, 7.808, 16.534], [2.182, 9.535, 22.189], [4.987, 9.526, 22.138], [2.5, 4.279, 20.365], [10.281, 4.29, 20.178], [3.899, 9.484, 18.509], [1.14, 2.621, 18.017], [2.183, 6.029, 22.183], [7.756, 0.78, 20.378], [6.282, 0.778, 21.765], [7.428, 9.531, 22.195], [-0.061, 4.22, 18.124], [10.287, 0.782, 20.182], [3.084, 9.552, 14.753], [10.232, 2.542, 22.132], [2.506, 0.78, 20.374], [1.392, 7.863, 16.363], [5.037, 7.772, 20.18], [7.759, 7.784, 20.384], [2.637, 9.475, 16.765], [6.6, 4.395, 16.475], [6.408, 2.507, 18.103], [5.03, 4.276, 20.172], [2.176, 2.534, 22.184], [3.736, 2.42, 14.713], [5.302, 0.798, 18.11], [9.132, 9.554, 18.516], [2.699, 2.441, 16.495], [10.289, 7.796, 20.189], [1.197, 3.14, 15.281], [7.753, 4.286, 20.372], [3.621, 6.029, 20.655], [7.424, 2.531, 22.184], [8.871, 6.034, 20.668], [1.033, 4.283, 21.762], [2.704, 6.172, 16.667], [5.036, 0.773, 20.177], [3.61, 4.307, 16.701], [4.986, 6.022, 22.134], [5.267, 7.782, 18.095], [3.924, 0.705, 16.656], [0.041, 7.775, 17.978], [7.805, 6.071, 16.977], [4.981, 2.53, 22.131], [3.955, 7.755, 16.57], [3.901, 6.07, 18.514], [1.038, 7.784, 21.772], [1.033, 0.783, 21.766], [6.409, 6.027, 18.385], [3.622, 9.53, 20.66], [7.428, 6.027, 22.193], [8.866, 2.535, 20.658], [6.571, 0.605, 16.256], [10.238, 9.542, 22.153], [3.617, 2.53, 20.654], [3.914, 2.493, 18.493], [0.788, 4.327, 11.923], [6.452, 9.566, 18.379], [7.874, 2.698, 16.671], [9.126, 7.819, 16.569], [6.278, 4.279, 21.76], [0.061, 0.772, 18.045], [8.875, 9.535, 20.672], [2.507, 7.782, 20.377], [5.168, 4.269, 18.032], [1.133, 9.516, 18.281], [9.097, 2.515, 18.463], [2.098, 7.729, 13.544], [2.414, 5.847, 14.736], [-0.018, 1.313, 14.552], [2.346, 3.947, 13.462], [9.127, 6.095, 18.555], [1.371, 0.648, 16.38], [8.361, 2.736, 14.664], [4.836, 0.54, 14.582], [9.167, 0.743, 16.521], [8.835, 0.941, 12.969]]}, "notes_on_the_results": {"known_limit": "Where our DFT code holds a lanthanide's 4f shell in the core, it uses pslibrary's PAW files with an added f projector. That projector was set by agreement with VASP, so a repeat in VASP isn't wholly independent. "}, "run_times": ["melt and quench of 2 cells with the learned potential PET-MAD, 64 runs (154 atoms): 2,827 to 5,290 s each on 4 vCPUs (AMD EPYC).", "r²SCAN relaxation in our DFT code, 128 runs (154 atoms): 116 to 854 s each on 16 vCPUs (AMD EPYC, Intel Xeon).", "HSE06 single point in our DFT code, 4 runs (154 atoms): 492 to 603 s each on 16 vCPUs (AMD EPYC)."]}